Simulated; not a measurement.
{"formula": "NbV2B4", "space_group": "Immm", "property": "electric field gradients and quadrupole couplings", "method": {"name": "r²SCAN", "program": "dft", "known_error": "In our tests on 74 crystals, 83 quadrupole couplings of various elements lay typically 10% from the measured ones, and within 25% four times in five, though small ones can be far off."}, "notes": ["The gradients are for atoms at rest. Vzz is the tensor's principal value of largest size. A coupling is the size of eQVzz/h, for the isotope's tabulated quadrupole moment Q (Stone, IAEA, INDC(NDS)-0833, 2021). A site's number counts its element's sites in the structure's order."], "caution": "Some of these results are doubtful; see the notes after them.", "structure": {"cell": {"a": 3.033, "b": 3.148, "c": 13.382}, "sites": [["Nb", "2a", 0, 0, 0], ["V", "4j", 0.5, 0, 0.1883], ["B", "4i", 0, 0, 0.4304], ["B", "4j", 0.5, 0, 0.3592]], "relaxed_in": "r²SCAN", "starting_structure": "a calculated one from the Alexandria database"}, "values": {"sites": {"Nb": {"Vzz_1e21_V_per_m2": 3.45, "asymmetry": 0.2, "isotope": "93Nb", "quadrupole_coupling_size_MHz": 26.7, "highest_NQR_line_MHz": 4.44}, "V": {"Vzz_1e21_V_per_m2": -1.97, "asymmetry": 0.32, "isotope": "51V", "quadrupole_coupling_size_MHz": 2.48, "highest_NQR_line_MHz": 0.526}, "B1": {"Vzz_1e21_V_per_m2": -0.22, "asymmetry": 0.54, "Vzz_axis": "along b", "isotope": "11B", "quadrupole_coupling_size_MHz": 0.216, "highest_NQR_line_MHz": 0.113}, "B2": {"Vzz_1e21_V_per_m2": -0.02}}}, "ground_state": {"method": "r²SCAN", "program": "dft", "energy_above_hull_meV_per_atom": 13, "magnetic_order": "none"}, "notes_on_the_results": {"notes": ["By Löwdin's projections, B1's p orbital along the axis of Vzz holds 0.94 electrons, and the two across it 0.85 each on average; B2's p orbital along the axis of Vzz holds 0.94 electrons, and the two across it 0.89 each on average. These counts move charge from anions to cations, so they compare only between sites with like neighbours, and to about 0.03 electron. In our tests an imbalance of under 0.2 electron followed the gradient poorly.", "At Nb and V, a coarser mesh of k-points may change the gradient by up to a quarter, or by 0.04 × 10²¹ V/m² where it is small.", "At B2 the asymmetry comes out as 0.98, and 11B's coupling and highest NQR line as 0.024 and 0.014 MHz. Only Vzz is given as a value, and it shows only that the gradient is near zero, since in a metal so small a one may be mostly the k-mesh's noise.", "Where the asymmetry is near 1, Vzz's sign and axis say little."]}, "run_times": {"this_property": ["r²SCAN single point with electric field gradients, 2 runs (7 atoms): 7 s (3,087 k-points) and 19 s (6,561 k-points) on 16 vCPUs (AMD EPYC).", "r²SCAN single point (7 atoms, 1,600 k-points): 20 s on 4 vCPUs (AMD EPYC).", "Together these used 8.3 vCPU-minutes."]}}